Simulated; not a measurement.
{"formula": "Ba2MgF6", "space_group": "I4/mmm", "property": "effective masses", "method": {"name": "r²SCAN without spin–orbit coupling or phonons, as the bare bands' conductivity masses, averaged over each edge's carriers at 300 K", "program": "The DFT code and BoltzTraP2 26.3.1", "known_error": "We have no test on bands as narrow as its holes', whose masses depend strongly on the functional, and whose real carriers often hop as small polarons, while in our tests the electrons' masses of 12 semiconductors were 8% off HSE06's."}, "notes": ["A carrier's mass is the harmonic mean over directions.", "The distance to the next band is the least at one k-point, among the states within 0.1 eV of the edge.", "Values are capped at 50 mₑ. A heavier mass is only rough, and the interpolation's noise can make it far too light.", "Coordinates of k are in the reciprocal axes of the conventional cell.", "The remaining notes are on the crystal's structure and ground state.", "The gap of a halide in r²SCAN is typically 25 to 35% too narrow, by our tests."], "structure": {"cell": {"a": 4.034, "c": 16.385}, "sites": [["Ba", "4e", 0, 0, 0.3495], ["Mg", "2a", 0, 0, 0], ["F", "4c", 0, 0.5, 0], ["F", "4d", 0, 0.5, 0.25], ["F", "4e", 0, 0, 0.1174]], "relaxed_in": "r²SCAN", "starting_structure": "a calculated one, made by putting other elements into a structure from the Materials Project or the Crystallography Open Database and relaxing it with the learned potential PET-OMat"}, "values": {"electron_mass_mₑ": 0.68, "electron_masses_by_direction_mₑ": {"in the ab plane": 0.58, "along c": 0.98}, "electron_density_of_states_mass_mₑ": 0.69, "effective_density_of_conduction_states_at_300_K_per_cm3": 1.4e+19, "conduction_bottom_at": "zone-boundary point k = (0, 0, 1)", "distance_to_the_next_conduction_band_eV": 0.47, "hole_mass_mₑ": 4.7, "hole_masses_by_direction_mₑ": {"in the ab plane": 3.2, "along c": "over 50"}, "hole_density_of_states_mass_mₑ": 20, "effective_density_of_valence_states_at_300_K_per_cm3": 2.2e+21, "valence_top_at": "Γ", "distance_to_the_next_valence_band_eV": 0.0}, "ground_state": {"method": "r²SCAN", "program": "dft", "energy_above_hull_meV_per_atom": 7, "magnetic_order": "none"}, "notes_on_the_results": {"notes": ["Holes, whose edge lies at Γ: 3.19 mₑ in the ab plane and 110 along c, with a harmonic mean of 4.72. Their density-of-states mass, with all bands and valleys, is 20.0 mₑ. Two bands meet at the edge."]}, "run_times": {"this_property": ["r²SCAN single point with band energies, 3 runs (9 atoms, 64 k-points): from 6 s (bands at 1 k-point) to 8 s (bands at 48 k-points) on 4 vCPUs (AMD EPYC), summing to 21 s.", "r²SCAN single point with band energies, 4 runs (9 atoms, 64 k-points): from 8 s (bands at 242 k-points) to 22 s (bands at 320 k-points) on 16 vCPUs (AMD EPYC), summing to 51 s.", "BoltzTraP2, band interpolation and Boltzmann transport (9 atoms, 6 bands, 516 irreducible k-points): 30 s on 4 vCPUs (AMD EPYC).", "Together these used 17 vCPU-minutes."]}}